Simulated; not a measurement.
{"formula": "Y3Au2Zn4", "space_group": "C2/m", "property": "orbital make-up of the electronic states", "method": {"name": "r²SCAN, with Löwdin's projections of the states", "program": "our DFT code", "known_error": "In our tests on 61 crystals, our DFT code and VASP agreed within 0.05 eV on a centre and 1 point on a share nine times in ten, but another choice of orbitals often changes a share by 10 to 60% of itself, and typically moves a centre by 0.1 eV, or by 0.3 for an early metal's d and 0.7 for a metal's p."}, "notes": ["Our DFT code projects the states on free atoms' orbitals, made orthogonal by Löwdin's method, and our own script averages over energy, so counts and shares are approximate.", "A shell's centre is the mean energy of the middle 80% of its filled states, over all its element's atoms, and its marks are the means around their 10% and 90% points. Its count includes its share of the bonds, so a formally empty shell has one too.", "In our tests against measurement (in arXiv:1505.05245 and arXiv:2007.11150), r²SCAN put the d states of Zn and Cd 1.6 to 3.2 eV too high.", "Energies are from the Fermi level, and states are counted down to −12 eV, or −17 for Y 4d and Zn 3d. A shell may have gaps between its marks, so its centre is a mean and needn't be a level. Weight in a distant band can pull a mark far out, and the centre too.", "Densities of states are of both spins, and are converged to about 5%, except beside narrow peaks and in dips. Those at the Fermi level are averaged over about 0.1 eV, so beside a steep edge they take in its tail.", "The d shell of Y is wide enough to take in part of the neighbours' states, so its weight in the filled states and at the Fermi level can be too high.", "These states are calculated without spin–orbit coupling, which would split Au 5d."], "caution": "Some of these results are doubtful; see the notes after them.", "structure": {"cell": {"a": 10.499, "b": 4.479, "c": 8.52, "beta": 113.98}, "sites": [["Y", "2a", 0, 0, 0], ["Y", "4i", 0.3269, 0, 0.34], ["Au", "4i", 0.3962, 0, 0.7293], ["Zn", "4i", 0.0431, 0, 0.3831], ["Zn", "4i", 0.2767, 0, 0.9489]], "relaxed_in": "r²SCAN", "starting_structure": "a calculated one from the Alexandria database"}, "values": {"filled_shells": {"Y 4d": {"electrons_per_atom": 2.4, "centre_eV": -2.24, "lower_mark_eV": -6.0, "upper_mark_eV": -0.2}, "Au 5d": {"electrons_per_atom": 9.6, "centre_eV": -4.98, "lower_mark_eV": -6.1, "upper_mark_eV": -4.2}, "Zn 3d": {"electrons_per_atom": 9.9, "centre_eV": -7.33, "lower_mark_eV": -7.7, "upper_mark_eV": -6.8}}, "states_at_the_fermi_level_per_eV_per_atom": 0.62, "mean_states_per_eV_per_atom_in_ranges_from_the_fermi_level": {"−1.5 to 0 eV": 0.53, "−0.3 to 0 eV": 0.71, "0 to 0.3 eV": 0.52, "0 to 1.5 eV": 0.54}, "shares_at_the_fermi_level_percent": {"Y 4d": 56, "Au 5d": 3, "Zn 3d": 1, "the rest": 41}, "states_at_the_fermi_level_per_eV_per_atom_of_its_element": {"Y 4d": 1.04, "Au 5d": 0.072, "Zn 3d": 0.009}}, "ground_state": {"method": "r²SCAN", "program": "our DFT code", "energy_above_hull_meV_per_atom": 16, "magnetic_order": "none"}, "notes_on_the_results": {"notes": ["Within 1.5 eV of the Fermi level the density of states, per eV and atom and averaged over about 0.1 eV, is highest (0.74) at +0.80 eV. It stays above half of that from −1.18 to +1.48 eV. Within 1.5 eV of the Fermi level it is lowest (0.27) at the lower end of that range.", "The rest of the states lies in shells that aren't named, such as most elements' outer s, or in no orbital, as between the atoms. At the Fermi level it is so large that the named shells are a poor description. Most metals' empty p shells aren't projected on, so their neighbours' counts and shares take in part of that weight."]}, "run_times": {"this_property": ["Our DFT code, r²SCAN single point with density of states (9 atoms, 9×9×9 k-mesh, 17×17×17 k-mesh for the density of states): 85 s on 16 vCPUs (AMD EPYC)."]}}